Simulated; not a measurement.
{"subject": "Segregation of Ru in place of Al to the Σ5 (310)[001] symmetric tilt boundary of RhAl (CsCl type)", "series": ["Guests in place of Al at the Σ5 (310)[001] symmetric tilt boundary of RhAl (CsCl type), in which the guest changes", "Ru in place of Al at the grain boundaries of RhAl (CsCl type), in which the boundary changes"], "method": "Plane-wave PAW r²SCAN, at a cutoff of 450 eV, with no spin–orbit coupling, zero-point energy or entropy. The periodic cell has 156 sites and one guest for every 0.84 nm² of the boundary, 8.9 Å from its images. Its size is fixed, and its second boundary, whose atoms are held, is 12.7 Å away. The learned potential PET-MAD proposed forms at the boundary from 33 starts. r²SCAN relaxed 5 of those forms, mostly the likeliest to be lowest. The perfect crystal, in a cell of 128 sites, was searched likewise. Throughout, the perfect crystal included, the guest replaces one Al atom. It may prefer another sort of site, which isn't compared here. A guest beside a vacancy wasn't tried, and a large one may lie lower there. Relaxations ran to 0.015 eV/Å, looser than the program's default, on 5 k-points with a Gaussian smearing of 0.25 eV. Each energy is a single point on 27 k-points, at a smearing of 0.15 eV, with a search for lower electronic states, extrapolated to no smearing. In those the program solves a few k-points and interpolates to the rest, which isn't its default, and the search's trials take a coarser mesh. The other cells' meshes are about as dense. The other methods are such single points on r²SCAN's lowest structures, scaled to their own volume of RhAl: PBEsol (360 eV, lengths × 0.9977) and RPBE (360 eV, lengths × 1.0142). Neighbours are an element's atoms up to 1.25 times as far as its nearest. A Bader charge is left out where the program warned that the basins are ill-defined. A segregation energy is a form's energy less that of the guest's lowest form in the perfect crystal, so a negative one means that the boundary binds it. Whether the guest would dissolve or precipitate isn't tested.", "known_errors": "In our tests on 6 cases in conducting compounds, twice the area moved the lowest segregation energy by 0.03 eV on average (3% of the mean size, and at most 0.05 eV), and the change in the work of separation by 0.02 eV on average (2% of the mean size, and at most 0.03 eV). Harder searches on other potentials found a form over 0.05 eV lower, in the bulk or at the boundary, in 1 of 20 random cases, and on the faces in 1 of 20. The wider cells were of NiAl, RuAl and TiN, the searches were in those, ZrN and TaN, and neither had a silicide or an antisite.", "lab_check": "Too few measurements could be compared to pass or fail our segregation energies in conducting compounds. Against the only one, a loosely measured free energy in NiAl, r²SCAN bound the guest too strongly, by 438% of the measured size.", "clean_boundary": {"method": "r²SCAN", "crystal": "CsCl type", "sigma": 5, "disorientation_deg": 36.87, "energy_J_m2": 1.503, "excess_volume_A": 0.47, "work_of_separation_J_m2": 3.5, "roomiest_hole_radius_A": 2.24, "roomiest_hole_radius_in_the_bulk_A": 1.67, "repeat_in_coincidence_cells": 1, "found_by": "A search of 1,000 trials on interatomic potentials, ranked by the learned PET-MAD, varied the grains' slide, the boundary's number of atoms and its repeat, at the crystal's composition. r²SCAN relaxed the lowest candidates, and this is the lowest of those that ended soundly, or the simplest that ties with it."}, "doubts": ["Some of these results are doubtful; see the notes after them."], "in_the_perfect_crystal": [{"form": "in place of Al", "r²SCAN": {"site_without_the_guest": {"neighbours": "8 Rh at a mean 2.58 Å and 6 Al at a mean 2.98 Å", "Voronoi_volume_A3": 13.2}, "guest_to_neighbours_A": {"Rh": [2.63, 2.63, 2.63, 2.63, 2.63, 2.63, 2.63, 2.63], "Al": [2.96, 2.96, 2.96, 2.96, 2.97, 2.97]}, "guest_Voronoi_volume_A3": 13.8, "largest_move_of_the_host_A": 0.06, "guest_Bader_charge_e": 0.1, "guest_Hirshfeld_moment_muB": 1.93}, "PBEsol": {"guest_Hirshfeld_moment_muB": 0.7}, "RPBE": {"guest_Hirshfeld_moment_muB": 1.3}}], "at_the_boundary": [{"form": "in place of Al, on the plane", "such_places_per_nm2": 7.13, "note": "The guest has moved to a site of the host's other element, or that element has taken its own, so this is more than one defect.", "r²SCAN": {"site_without_the_guest": {"neighbours": "6 Rh at a mean 2.55 Å and 6 Al at a mean 2.90 Å", "Voronoi_volume_A3": 14.2}, "guest_off_that_site_A": 2.77, "guest_to_neighbours_A": {"Al": [2.59, 2.62, 2.63, 2.63, 2.63, 2.65, 2.66], "Rh": [2.77, 2.98, 3.04, 3.1, 3.14, 3.15, 3.28]}, "guest_Voronoi_volume_A3": 14.9, "largest_move_of_the_host_A": 2.61, "guest_Hirshfeld_moment_muB": 0.0, "segregation_energy_eV": -1.3}}, {"form": "in place of Al, on the plane (the roomiest site)", "such_places_per_nm2": 3.56, "r²SCAN": {"site_without_the_guest": {"neighbours": "8 Rh at a mean 2.71 Å and 6 Al at a mean 3.10 Å", "Voronoi_volume_A3": 15.7}, "guest_off_that_site_A": 0.32, "guest_to_neighbours_A": {"Rh": [2.71, 2.71, 2.71, 2.71, 2.9, 2.9, 2.9, 2.9], "Al": [2.73, 2.73, 2.94, 2.94, 3.33, 3.33]}, "guest_Voronoi_volume_A3": 15.9, "largest_move_of_the_host_A": 0.12, "guest_Hirshfeld_moment_muB": 1.59, "segregation_energy_eV": -1.19}, "PBEsol": {"guest_Hirshfeld_moment_muB": 0.6}, "RPBE": {"guest_Hirshfeld_moment_muB": 1.07}}, {"form": "in place of Al, 1.3 Å from the plane", "such_places_per_nm2": 7.13, "r²SCAN": {"site_without_the_guest": {"neighbours": "6 Rh at a mean 2.55 Å and 6 Al at a mean 2.90 Å", "Voronoi_volume_A3": 14.2}, "guest_off_that_site_A": 0.31, "guest_to_neighbours_A": {"Al": [2.35, 2.8, 2.91, 2.91], "Rh": [2.61, 2.61, 2.74, 2.74, 2.78, 2.78]}, "guest_Voronoi_volume_A3": 15.1, "largest_move_of_the_host_A": 0.21, "guest_Bader_charge_e": -0.62, "guest_Hirshfeld_moment_muB": 1.31, "segregation_energy_eV": -0.97}}, {"form": "in place of Al, 1.9 Å from the plane", "such_places_per_nm2": 7.13, "r²SCAN": {"site_without_the_guest": {"neighbours": "8 Rh at a mean 2.64 Å and 5 Al at a mean 3.01 Å", "Voronoi_volume_A3": 14.4}, "guest_to_neighbours_A": {"Rh": [2.55, 2.55, 2.71, 2.71, 2.73, 2.73, 2.78, 2.78], "Al": [2.8, 2.93, 2.94, 3.09, 3.25]}, "guest_Voronoi_volume_A3": 15.1, "largest_move_of_the_host_A": 0.16, "guest_Hirshfeld_moment_muB": 1.8, "segregation_energy_eV": -0.53}}, {"form": "in place of Al, 3.1 Å from the plane (the tightest site)", "such_places_per_nm2": 7.13, "r²SCAN": {"site_without_the_guest": {"neighbours": "8 Rh at a mean 2.57 Å and 6 Al at a mean 3.02 Å", "Voronoi_volume_A3": 13.2}, "guest_to_neighbours_A": {"Rh": [2.51, 2.52, 2.63, 2.64, 2.65, 2.65, 2.65, 2.65], "Al": [2.93, 2.98, 2.98, 3.0, 3.0, 3.18]}, "guest_Voronoi_volume_A3": 13.7, "largest_move_of_the_host_A": 0.08, "guest_Bader_charge_e": 0.19, "guest_Hirshfeld_moment_muB": 1.88, "segregation_energy_eV": -0.01}}], "lowest_form": {"segregation_energy_eV": {"r²SCAN": -1.19, "PBEsol": -1.17, "RPBE": -1.1}, "agreement": "The methods agree on the sign. In r²SCAN, PBEsol and RPBE the boundary binds the guest. They span 0.09 eV, or 8% of the largest."}, "structure": {"about": "The lowest form at the boundary, relaxed in r²SCAN, in Å, from the guest outwards. The boundary is normal to z.", "cell": [[8.936, 0.0, 0.0], [0.0, 9.419, 0.0], [0.0, 0.0, 25.427]], "atoms": "Ru 0.00 0.00 0.00; Rh 1.52 0.60 -2.16; Rh -1.52 0.60 2.16; Rh -1.52 0.60 -2.16; Rh 1.52 0.60 2.16; Al 0.00 2.42 -1.26; Al 0.00 2.42 1.26; Rh 1.48 -2.13 -1.29; Rh -1.48 -2.13 -1.29; Rh -1.48 -2.13 1.29; Rh 1.48 -2.13 1.29; Al -2.92 -0.32 0.00; Al 2.92 -0.32 0.00; Al 0.00 -1.29 -3.07; Al 0.00 -1.29 3.07; Al -2.97 2.51 1.31; Al 2.97 2.51 -1.30; Al -2.97 2.51 -1.30; Al 2.97 2.51 1.31; Al 0.00 1.54 -3.98; Al 0.00 1.54 3.99; Al 2.99 -1.29 -3.06; Al -2.98 -1.29 3.07; Al -2.99 -1.29 -3.06; Al 2.99 -1.29 3.06; Rh -1.49 4.23 0.00; Rh 1.49 4.23 0.00; Al 0.00 -4.07 -1.91; Al 0.00 -4.07 1.92; Rh 1.48 3.48 -3.04; Rh -1.47 3.48 3.05; Rh -1.48 3.48 -3.04; Rh 1.48 3.48 3.05; Rh -4.46 0.63 2.08; Rh 4.47 0.63 -2.08; Rh -4.46 -2.15 1.29; Rh 4.47 -2.14 -1.28; Rh 1.49 -0.34 -4.97; Rh -1.49 -0.34 -4.97; Rh -1.49 -0.34 4.97; Rh 1.50 -0.34 4.97; Al 2.99 1.54 -3.98; Al -2.99 1.54 3.99; Al -2.99 1.54 -3.98; Al 2.99 1.54 3.98; Rh 1.49 -3.18 -4.02; Rh -1.49 -3.18 -4.02; Rh -1.49 -3.19 4.02; Rh 1.49 -3.19 4.02; Al 2.97 -4.06 -1.92; Al -2.97 -4.06 -1.92; Al -2.96 -4.06 1.92; Al 2.97 -4.06 1.92; Rh 4.47 4.23 0.00; Al 0.00 -2.24 -5.87; Al 0.00 -2.24 5.88; Rh -4.47 3.49 3.05; Rh 4.47 3.49 -3.05; Rh 1.49 2.48 -5.86; Rh -1.49 2.48 -5.86; Rh -1.49 2.48 5.86; Rh 1.49 2.48 5.86; Al 0.00 4.39 -4.94; Al 0.00 4.39 4.95; Rh 4.47 -0.35 -4.96; Rh -4.47 -0.35 4.96; Rh 4.47 -3.18 -4.02; Rh -4.47 -3.18 4.02; Al 0.00 0.59 -6.84; Al 0.00 0.59 6.84; Al 2.98 -2.25 -5.87; Al -2.98 -2.25 -5.87; Al -2.98 -2.25 5.88; Al 2.98 -2.25 5.88; Al 2.97 4.38 -4.94; Al -2.97 4.38 -4.94; Al -2.97 4.38 4.94; Al 2.98 4.38 4.94; Al 2.98 0.60 -6.84; Al -2.98 0.60 -6.84; Al -2.98 0.59 6.84; Al 2.98 0.59 6.84; Rh 4.47 2.48 -5.86; Rh -4.47 2.48 5.86; Rh -1.49 -1.31 -7.76; Rh 1.49 -1.31 -7.76; Rh -1.49 -1.31 7.76; Rh 1.49 -1.31 7.76; Rh 1.49 -4.13 -6.85; Rh -1.49 -4.13 -6.85; Rh -1.49 -4.13 6.86; Rh 1.49 -4.13 6.86; Al 0.00 3.38 -7.77; Al 0.00 3.38 7.77; Rh -1.49 1.53 -8.69; Rh 1.49 1.53 -8.69; Rh -1.49 1.53 8.69; Rh 1.49 1.53 8.69; Al 2.98 3.38 -7.76; Al -2.98 3.38 -7.76; Al -2.98 3.38 7.77; Al 2.98 3.38 7.77; Rh -4.47 -1.31 -7.76; Rh -4.47 -1.31 7.76; Rh 4.47 -4.13 -6.85; Rh -4.47 -4.13 6.85; Al 0.00 -3.18 -8.74; Al 0.00 -3.18 8.74; Al 0.00 -0.37 -9.66; Al 0.00 -0.37 9.66; Al -2.98 -3.18 -8.74; Al 2.98 -3.18 -8.74; Al -2.98 -3.18 8.74; Al 2.98 -3.18 8.74; Rh -4.47 1.53 -8.69; Rh -4.47 1.53 8.69; Al -2.98 -0.37 -9.66; Al 2.98 -0.37 -9.66; Al -2.98 -0.37 9.66; Al 2.98 -0.37 9.66; Rh -1.49 4.28 -9.66; Rh 1.49 4.28 -9.66; Rh -1.49 4.28 9.66; Rh 1.49 4.28 9.66; Rh -1.49 -2.28 -10.63; Rh 1.49 -2.28 -10.63; Rh -1.49 -2.28 10.64; Rh 1.49 -2.28 10.64; Al 0.00 2.42 -10.77; Al 0.00 2.42 10.78; Al -2.98 2.42 -10.77; Al 2.98 2.42 -10.77; Al -2.98 2.42 10.78; Al 2.98 2.42 10.78; Rh -4.47 4.28 -9.65; Rh -4.47 4.28 9.66; Rh -1.49 0.50 -11.42; Rh 1.49 0.50 -11.42; Rh -1.49 0.50 11.42; Rh 1.49 0.50 11.42; Rh -4.47 -2.28 -10.64; Rh -4.47 -2.28 10.64; Al 0.00 -4.17 -11.41; Al 0.00 -4.17 11.41; Rh -4.47 0.50 -11.42; Rh -4.47 0.50 11.42; Al -2.98 -4.17 -11.41; Al 2.98 -4.17 -11.41; Al -2.98 -4.17 11.41; Al 2.98 -4.17 11.41; Al 0.00 -1.32 -12.71; Al -2.98 -1.32 -12.71; Al 2.98 -1.32 -12.71; Rh -1.49 3.54 -12.71; Rh 1.49 3.54 -12.71; Rh -4.47 3.54 -12.71"}, "notes_on_the_results": {"doubts": ["A form at the boundary that relaxed about 0.1 eV lower isn't counted, since in it the guest or a host's atom moved to the other element's site."]}, "run_times": ["relaxations with the learned potential PET-MAD, which propose the guest's sites, 2 runs (128 to 156 atoms): 45 to 129 s each on 16 vCPUs (Intel Xeon).", "r²SCAN relaxation, 11 runs (128 to 156 atoms): 104 to 650 s each on 8 vCPUs (AMD EPYC, Intel Xeon).", "r²SCAN single point, with a search for lower electronic states, in the DFT code, 10 runs (128 to 156 atoms): 32 to 64 s each on one H100.", "r²SCAN single point, with a search for lower electronic states, in the DFT code, 3 runs (128 to 156 atoms): 398 to 1,532 s each on 16 vCPUs (Intel Xeon).", "PBEsol stresses of the perfect crystal, for its lattice, in the DFT code (2 atoms): 10 s on 16 vCPUs (AMD EPYC).", "PBEsol single point, with a search for lower electronic states, in the DFT code (128 atoms): 287 s on 16 vCPUs (Intel Xeon).", "PBEsol single point, with a search for lower electronic states, in the DFT code, 2 runs (128 to 156 atoms): 21 to 23 s each on one H100.", "RPBE stresses of the perfect crystal, for its lattice, in the DFT code (2 atoms): 8 s on 16 vCPUs (AMD EPYC).", "RPBE single point, with a search for lower electronic states, in the DFT code (128 atoms): 145 s on 16 vCPUs (AMD EPYC).", "RPBE single point, with a search for lower electronic states, in the DFT code, 2 runs (128 to 156 atoms): 17 to 18 s each on one H200.", "r²SCAN relaxation, 2 runs (156 atoms): 15 to 19 s each on one H100.", "r²SCAN relaxation, 2 runs (156 atoms): 403 to 413 s each on 16 vCPUs (Intel Xeon).", "PBEsol single point, with a search for lower electronic states, in the DFT code (156 atoms): 23 s on one H200.", "RPBE single point, with a search for lower electronic states, in the DFT code (156 atoms): 23 s on one H100."]}